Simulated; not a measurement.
{"subject": "Segregation of H as an interstitial to the (10-12) twin boundary of TaN (WC type)", "series": ["Guests as interstitials at the (10-12) twin boundary of TaN (WC type), in which the guest changes", "H as an interstitial at the grain boundaries of TaN (WC type), in which the boundary changes"], "method": "Plane-wave PAW r²SCAN, at a cutoff of 510 eV, with no spin–orbit coupling, zero-point energy or entropy. The periodic cell has 176 sites and one guest for every 0.69 nm² of the boundary, 8.3 Å from its images. Its size is fixed, and its second boundary, whose atoms are held, is 14.3 Å away. The learned potential PET-MAD proposed forms at the boundary from 66 starts. r²SCAN relaxed 6 of those forms, mostly the likeliest to be lowest. The perfect crystal, in a cell of 128 sites, was searched likewise. Throughout, the perfect crystal included, the guest is an added atom. It may prefer another sort of site, which isn't compared here. A guest beside a vacancy wasn't tried, and a large one may lie lower there. Relaxations ran to 0.015 eV/Å, looser than the program's default, on 5 k-points with a Gaussian smearing of 0.25 eV. Each energy is a single point on 29 k-points, at a smearing of 0.15 eV, with a search for lower electronic states, extrapolated to no smearing. In those the program solves a few k-points and interpolates to the rest, which isn't its default, and the search's trials take a coarser mesh. The other cells' meshes are about as dense. The other methods are such single points on r²SCAN's lowest structures, scaled to their own volume of TaN: PBEsol (480 eV, lengths × 0.9954) and RPBE (480 eV, lengths × 1.0098). Neighbours are an element's atoms up to 1.25 times as far as its nearest. A segregation energy is a form's energy less that of the guest's lowest form in the perfect crystal, so a negative one means that the boundary binds it. Whether the guest would dissolve or precipitate isn't tested.", "known_errors": "In our tests on 6 cases in conducting compounds, twice the area moved the lowest segregation energy by 0.03 eV on average (3% of the mean size, and at most 0.05 eV), and the change in the work of separation by 0.02 eV on average (2% of the mean size, and at most 0.03 eV). Harder searches on other potentials found a form over 0.05 eV lower, in the bulk or at the boundary, in 1 of 20 random cases, and on the faces in 1 of 20. The wider cells were of NiAl, RuAl and TiN, the searches were in those, ZrN and TaN, and neither had a silicide or an antisite. An added guest in a conducting compound has many forms. ", "lab_check": "Too few measurements could be compared to pass or fail our segregation energies in conducting compounds. Against the only one, a loosely measured free energy in NiAl, r²SCAN bound the guest too strongly, by 438% of the measured size.", "clean_boundary": {"method": "r²SCAN", "crystal": "WC type", "disorientation_deg": 82.25, "energy_J_m2": 1.331, "excess_volume_A": 0.49, "work_of_separation_J_m2": 5.27, "roomiest_hole_radius_A": 2.19, "roomiest_hole_radius_in_the_bulk_A": 1.84, "repeat_in_coincidence_cells": 1, "found_by": "A search of 13,492 trials on interatomic potentials, ranked by the learned PET-MAD, varied the grains' slide, the boundary's number of atoms and its repeat, at the crystal's composition. r²SCAN relaxed the lowest candidates, and this is the lowest of those that ended soundly, or the simplest that ties with it."}, "in_the_perfect_crystal": [{"form": "interstitial", "r²SCAN": {"nearest_site_of_the_clean_cell_A": 1.69, "guest_to_neighbours_A": {"Ta": [1.76, 1.76, 1.76], "N": [2.25, 2.25, 2.25, 2.25, 2.25, 2.25]}, "guest_Voronoi_volume_A3": 7.1, "largest_move_of_the_host_A": 0.07, "guest_Bader_charge_e": -0.49}}], "at_the_boundary": [{"form": "interstitial, 0.6 Å from the plane", "such_places_per_nm2": 5.82, "r²SCAN": {"nearest_site_of_the_clean_cell_A": 1.88, "guest_to_neighbours_A": {"Ta": [1.93, 2.02, 2.02, 2.29], "N": [2.36, 2.36, 2.49, 2.49]}, "guest_Voronoi_volume_A3": 10.9, "largest_move_of_the_host_A": 0.12, "guest_Bader_charge_e": -0.6, "segregation_energy_eV": -1.31}}, {"form": "interstitial, 0.6 Å from the plane", "such_places_per_nm2": 5.82, "r²SCAN": {"nearest_site_of_the_clean_cell_A": 1.95, "guest_to_neighbours_A": {"Ta": [1.96, 2.11, 2.11, 2.41, 2.42], "N": [2.42, 2.58, 2.58, 2.96, 2.96]}, "guest_Voronoi_volume_A3": 10.7, "largest_move_of_the_host_A": 0.07, "guest_Bader_charge_e": -0.62, "segregation_energy_eV": -0.9}}, {"form": "interstitial, 1.2 Å from the plane", "such_places_per_nm2": 5.82, "r²SCAN": {"nearest_site_of_the_clean_cell_A": 1.73, "guest_to_neighbours_A": {"Ta": [1.82, 1.98, 1.98, 2.12], "N": [2.1]}, "guest_Voronoi_volume_A3": 11.0, "largest_move_of_the_host_A": 0.18, "guest_Bader_charge_e": -0.71, "segregation_energy_eV": -0.72}}, {"form": "interstitial, 2.4 Å from the plane", "such_places_per_nm2": 5.82, "r²SCAN": {"nearest_site_of_the_clean_cell_A": 1.71, "guest_to_neighbours_A": {"Ta": [1.79, 1.79, 1.83], "N": [2.13, 2.18, 2.18, 2.25, 2.25]}, "guest_Voronoi_volume_A3": 7.7, "largest_move_of_the_host_A": 0.07, "guest_Bader_charge_e": -0.5, "segregation_energy_eV": -0.71}}, {"form": "interstitial, 1.9 Å from the plane", "such_places_per_nm2": 5.82, "r²SCAN": {"nearest_site_of_the_clean_cell_A": 1.03, "guest_to_neighbours_A": {"N": [1.05]}, "guest_Voronoi_volume_A3": 7.9, "largest_move_of_the_host_A": 0.17, "guest_Bader_charge_e": 0.28, "segregation_energy_eV": -0.02}}, {"form": "interstitial, 3.4 Å from the plane", "such_places_per_nm2": 5.82, "r²SCAN": {"nearest_site_of_the_clean_cell_A": 1.71, "guest_to_neighbours_A": {"Ta": [1.77, 1.77, 1.77], "N": [2.13, 2.14, 2.14, 2.21, 2.21, 2.37]}, "guest_Voronoi_volume_A3": 6.9, "largest_move_of_the_host_A": 0.06, "guest_Bader_charge_e": -0.45, "segregation_energy_eV": 0.04}}], "lowest_form": {"segregation_energy_eV": {"r²SCAN": -1.31, "PBEsol": -1.33, "RPBE": -1.22}, "agreement": "The methods agree on the sign. In r²SCAN, PBEsol and RPBE the boundary binds the guest. They span 0.11 eV, or 8% of the largest."}, "cohesion": {"method": "The cell is parted at the weakest cut that was found for the clean boundary (others may be as weak) by 13 Å of vacuum, with a dipole correction, and relaxed. The change in the work of separation is the guest's energy on the faces less that in its lowest form at the boundary (Rice and Wang's measure), so a positive one strengthens it and a negative one embrittles it. This is ideal brittle parting, with no plasticity, and it matters only as far as the guest gathers there. r²SCAN relaxed 4 of the potential's forms on the faces.", "lab_check": "Too few measurements could be compared to pass or fail our changes to cohesion in conducting compounds. r²SCAN had the right sign for 0 of 2 guests that mechanical tests find to strengthen NiAl's boundaries, or for 2 of 2 with the guest left where the cut finds it. No other compound was checked.", "doubts": ["Some of these results are doubtful; see the notes after them."], "with_the_guest_in_its_lowest_form_on_or_just_under_either_face": {"form": "added, 1.3 Å beyond the outermost plane of a face that ends in Ta", "r²SCAN": {"guest_to_neighbours_A": {"Ta": [1.95, 1.95], "N": [2.63]}, "largest_move_of_the_host_A": 0.04, "guest_Bader_charge_e": -0.58, "change_in_work_function_eV": 0.04, "segregation_energy_eV": -2.33}, "change_in_work_of_separation_eV_per_guest": {"r²SCAN": -1.02, "PBEsol": -0.98, "RPBE": -1.1}, "at_this_coverage": {"r²SCAN": {"J_m2": -0.24, "percent_of_the_clean_work": -4.5}}, "agreement": "The methods agree on the sign. In r²SCAN, PBEsol and RPBE it lowers the work of separation of the boundary. They span 0.12 eV, or 11% of the largest."}, "with_the_guest_left_where_that_cut_finds_it": {"form": "added, 0.2 Å beyond the outermost plane of a face that ends in Ta", "r²SCAN": {"guest_to_neighbours_A": {"Ta": [1.99, 2.05, 2.05], "N": [2.5, 3.08, 3.08]}, "largest_move_of_the_host_A": 0.06, "guest_Bader_charge_e": -0.57, "change_in_work_function_eV": -0.1, "segregation_energy_eV": -2.09}, "change_in_work_of_separation_eV_per_guest": {"r²SCAN": -0.78, "PBEsol": -0.57, "RPBE": -0.7}, "at_this_coverage": {"r²SCAN": {"J_m2": -0.18, "percent_of_the_clean_work": -3.5}}, "agreement": "The methods agree on the sign. In r²SCAN, PBEsol and RPBE it lowers the work of this parting, which isn't the easiest. They span 0.21 eV, or 27% of the largest."}, "notes_on_the_results": {"doubts": ["In r²SCAN, PBEsol and RPBE, on the faces, the cell without the guest is magnetic, and the guest can change its moments."]}}, "structure": {"about": "The lowest form at the boundary, relaxed in r²SCAN, in Å, from the guest outwards. The boundary is normal to z.", "cell": [[5.873, 5.847, 0.0], [-5.873, 5.847, 0.0], [0.0, 0.0, 28.58]], "atoms": "H 0.00 0.00 0.00; Ta 0.00 1.01 -1.65; Ta 1.50 0.58 1.22; Ta -1.50 0.58 1.22; Ta 0.00 -2.26 -0.37; N 1.47 -1.54 1.02; N -1.47 -1.54 1.02; N -1.47 1.97 -0.39; N 1.47 1.97 -0.39; N 0.00 1.93 2.23; Ta 0.00 -1.71 2.56; Ta 2.93 0.97 -1.61; Ta -2.93 0.97 -1.61; Ta 1.46 -1.30 -2.92; Ta -1.47 -1.30 -2.92; N 0.00 -2.75 -2.35; Ta 2.94 -2.14 -0.39; Ta -2.94 -2.14 -0.39; N -1.47 -0.27 3.41; N 1.47 -0.27 3.41; Ta 0.00 3.72 -0.39; N -1.46 0.88 -3.35; N 1.47 0.88 -3.35; N 0.00 3.10 -2.35; N 2.94 1.92 2.23; N -2.94 1.92 2.23; N -1.46 -3.90 -0.39; N 1.46 -3.90 -0.39; Ta 2.94 -1.72 2.55; Ta -2.94 -1.72 2.55; Ta 1.47 1.89 3.80; Ta -1.47 1.89 3.80; N 0.00 -3.91 2.22; Ta 4.40 0.56 1.21; Ta -4.41 0.56 1.21; N -2.93 -2.74 -2.34; N 2.93 -2.74 -2.34; N 1.47 4.31 1.02; N -1.47 4.31 1.02; N 0.00 -1.34 -4.63; Ta 0.00 2.32 -4.24; Ta 0.00 4.13 2.55; Ta 0.00 -0.32 5.07; Ta 0.00 -4.90 -1.63; N 0.00 -2.50 4.65; Ta 4.40 -1.30 -2.93; Ta -4.40 -1.30 -2.93; Ta 0.00 -3.54 -4.23; N -4.41 -0.28 3.41; N 4.41 -0.28 3.41; N -4.40 0.87 -3.35; N 4.41 0.87 -3.35; N -2.93 -1.34 -4.63; N 2.93 -1.34 -4.63; Ta 2.94 2.31 -4.23; Ta -2.94 2.31 -4.23; Ta -1.47 0.10 -5.46; Ta 1.47 0.10 -5.46; Ta 1.47 -3.95 3.79; Ta -1.47 -3.95 3.79; N 0.00 3.35 4.65; Ta 2.94 -0.32 5.07; Ta -2.94 -0.32 5.07; N -2.94 -2.50 4.65; N 2.94 -2.50 4.65; N -1.47 1.13 5.90; N 1.47 1.13 5.90; N 0.00 4.51 -4.63; N -1.47 2.29 -5.89; N 1.47 2.29 -5.89; Ta -1.47 -2.54 6.32; Ta 1.47 -2.54 6.32; Ta -4.40 0.10 -5.46; Ta 4.40 0.10 -5.46; N -1.47 -3.56 -5.89; N 1.47 -3.56 -5.89; Ta 0.00 -2.11 -6.73; N 0.00 0.07 -7.13; N 0.00 -1.09 7.16; Ta -1.47 3.31 6.32; Ta 1.47 3.31 6.32; N -4.40 1.13 5.90; N 4.41 1.13 5.90; Ta 0.00 5.53 5.06; Ta -2.94 -2.11 -6.73; Ta 2.94 -2.11 -6.73; Ta 0.00 1.10 7.57; Ta 0.00 3.74 -6.73; N -2.94 0.07 -7.14; N 2.94 0.07 -7.14; N -2.94 -1.09 7.16; N 2.94 -1.09 7.16; Ta -2.94 1.10 7.57; Ta 2.94 1.10 7.57; Ta -1.47 1.52 -7.98; Ta 1.47 1.52 -7.98; N 0.00 4.76 7.16; N -1.47 -2.14 -8.39; N 1.47 -2.14 -8.39; N -1.47 2.55 8.41; N 1.47 2.55 8.41; Ta 0.00 -4.75 7.57; Ta -1.47 -1.12 8.83; Ta 1.47 -1.12 8.83; N -1.47 -3.30 8.41; N 1.47 -3.30 8.41; N 0.00 -5.77 -7.14; Ta -1.47 -4.32 -7.98; Ta 1.47 -4.32 -7.98; Ta 0.00 -0.69 -9.23; N -1.47 3.70 -8.39; N 1.47 3.70 -8.39; N 0.00 0.32 9.66; Ta -2.94 -0.69 -9.23; Ta 2.94 -0.69 -9.23; N 0.00 1.49 -9.65; Ta -4.40 -1.12 8.83; Ta 4.41 -1.12 8.83; N -2.94 0.32 9.66; N 2.94 0.32 9.66; N -2.94 1.49 -9.65; N 2.94 1.49 -9.65; Ta 0.00 2.52 10.07; Ta 0.00 5.16 -9.23; N 0.00 -4.36 -9.65; Ta 0.00 -3.33 10.07; Ta -2.94 2.52 10.07; Ta 2.94 2.52 10.07; Ta -1.47 -2.90 -10.51; Ta 1.47 -2.90 -10.51; N -1.47 -0.74 -10.88; N 1.47 -0.74 -10.88; Ta -1.47 2.95 -10.51; Ta 1.47 2.95 -10.51; N 0.00 -5.52 9.66; N -1.47 -1.89 10.95; N 1.47 -1.89 10.95; Ta -1.47 0.28 11.36; Ta 1.47 0.28 11.36; N -1.47 3.95 10.95; N 1.47 3.95 10.95; Ta 0.00 0.71 -11.74; N -4.40 -0.74 -10.88; N 4.40 -0.74 -10.88; N 0.00 1.71 11.95; Ta -2.94 0.71 -11.74; Ta 2.94 0.71 -11.74; Ta -4.40 0.28 11.36; Ta 4.41 0.28 11.36; N 0.00 2.91 -12.07; N 0.00 -2.94 -12.07; N -2.94 1.71 11.95; N 2.94 1.71 11.95; N 0.00 -4.13 11.95; N -2.94 2.91 -12.07; N 2.94 2.91 -12.07; Ta 0.00 -5.14 -11.74; Ta 0.00 -1.99 12.68; Ta -2.94 -1.99 12.68; Ta 2.94 -1.99 12.68; Ta 0.00 3.86 12.68; Ta -1.47 -1.58 -13.10; Ta 1.47 -1.58 -13.10; N -1.47 0.52 -13.27; N 1.47 0.52 -13.27; Ta -1.47 4.27 -13.10; Ta 1.47 4.27 -13.10; Ta 0.00 1.12 13.90; N -4.40 0.52 -13.27; N 4.41 0.52 -13.27; Ta -2.94 1.12 13.90; Ta 2.94 1.12 13.90; N -1.47 2.88 13.89; N 1.47 2.88 13.89; N -1.47 -2.97 13.89; N 1.47 -2.97 13.89; Ta 0.00 -4.72 13.90"}, "run_times": ["relaxations with the learned potential PET-MAD, which propose the guest's sites, 4 runs (128 to 176 atoms): 195 to 348 s each on 16 vCPUs (AMD EPYC, Intel Xeon).", "r²SCAN relaxation, 3 runs (128 to 176 atoms): 194 to 558 s each on 8 vCPUs (AMD EPYC, Intel Xeon).", "r²SCAN single point, with a search for lower electronic states, in the DFT code (128 atoms): 44 s on one H200.", "r²SCAN single point, with a search for lower electronic states, in the DFT code, 8 runs (129 to 177 atoms): 582 to 2,696 s each on 16 vCPUs (AMD EPYC, Intel Xeon).", "PBEsol stresses of the perfect crystal, for its lattice, in the DFT code (2 atoms): 7 s on 16 vCPUs (AMD EPYC).", "PBEsol single point, with a search for lower electronic states, in the DFT code, 2 runs (129 to 177 atoms): 317 to 2,516 s each on 16 vCPUs (AMD EPYC, Intel Xeon).", "PBEsol single point, with a search for lower electronic states, in the DFT code (128 atoms): 30 s on one H200.", "RPBE stresses of the perfect crystal, for its lattice, in the DFT code (2 atoms): 10 s on 16 vCPUs (AMD EPYC).", "RPBE single point, with a search for lower electronic states, in the DFT code, 2 runs (129 to 177 atoms): 399 to 3,021 s each on 16 vCPUs (Intel Xeon).", "RPBE single point, with a search for lower electronic states, in the DFT code (128 atoms): 25 s on one H200.", "r²SCAN relaxation, in which at least one calculation stopped for want of memory, 7 runs: 670 to 887 s each on 8 vCPUs (AMD EPYC, Intel Xeon).", "r²SCAN relaxation, 7 runs (176 to 177 atoms): 298 to 814 s each on 16 vCPUs (AMD EPYC, Intel Xeon).", "PBEsol single point, with a search for lower electronic states, in the DFT code, 4 runs (176 to 177 atoms): 36 to 147 s each on one H100.", "RPBE single point, with a search for lower electronic states, in the DFT code, 4 runs (176 to 177 atoms): 37 to 102 s each on one H100.", "r²SCAN relaxation, 6 runs (176 to 177 atoms): 35 to 77 s each on one H100.", "r²SCAN relaxation, in which at least one calculation stopped for want of memory, 3 runs: 544 to 615 s each on 16 vCPUs (AMD EPYC, Intel Xeon).", "r²SCAN single point, with a search for lower electronic states, in the DFT code, 3 runs (176 to 177 atoms): 148 to 179 s each on one H100."]}